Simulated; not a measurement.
{"formula": "RbSeO2F", "space_group": "P2_1/m", "property": "relaxed structure and formation energy", "method": {"name": "r²SCAN", "program": "dft", "known_error": "On oxides and halides in our tests, it missed measured formation enthalpies by 0.07 eV per atom and volumes by 1% on average. Its competing phases and elements may have used any of our builds. Put on one zero, their energies agreed within 0.13 meV per atom in nine of ten, but about one magnetic run in fifty ended in another state."}, "notes": ["A learned potential took the relaxation's first steps, and DFT finished it. No distortion of lower symmetry was looked for, except any that an order of spins or orbitals brings, so the crystal may be unstable against one.", "The hull is built from a list of measured and predicted phases of these elements, in the same method. Most of those were relaxed by a learned potential and then loosely by DFT, which in a few left the potential's cell as it was.", "The formation energy is relative to bcc Rb, trigonal Se, O₂ molecules and F₂ molecules.", "Our list of phases has no other structure of this formula, so none was compared.", "The gap in r²SCAN is typically 20 to 30% too narrow, by our tests."], "values": {"formation_energy_eV_per_atom": -1.654, "energy_above_hull_meV_per_atom": 0, "cohesive_energy_eV_per_atom": 3.62, "band_gap_eV": 3.93, "gap_is_direct": true, "least_direct_gap_eV": 3.93, "density_g_per_cm3": 3.53, "volume_Å3_per_atom": 20.24, "magnetic_order": "none", "dimensions_of_bonding": 3, "is_polar": false, "nearest_neighbours_Å": {"Se–O": 1.64, "Se–F": 1.89, "Rb–O": 2.94}, "neighbours": {"Rb": "6 O (2 at 2.94, 2 at 2.95 and 2 at 3.04 Å) and 3 F (1 at 2.99 and 2 at 3.51 Å)", "Se": "2 O at 1.64 Å (107° apart) and 1 F at 1.89 Å", "O": "1 Se at 1.64 Å and 3 Rb (1 at 2.94, 1 at 2.95 and 1 at 3.04 Å)", "F": "1 Se at 1.89 Å and 3 Rb (1 at 2.99 and 2 at 3.51 Å)"}, "shortest_distances_of_other_pairs_Å": {"Rb–Se": 3.71}, "lowest_mixture_of_other_formulas": [{"formula": "Rb2Se3O7", "space_group": "P-1", "share_of_atoms": 0.6, "formation_energy_eV_per_atom": -1.182, "structure_is_by_analogy": true}, {"formula": "Rb2SeOF4", "space_group": "Cmcm", "share_of_atoms": 0.4, "formation_energy_eV_per_atom": -2.278, "structure_is_by_analogy": true}], "energy_above_that_mixture_meV_per_atom": -33}, "structure": {"cell": {"a": 4.665, "b": 6.206, "c": 7.306, "beta": 106.83}, "sites": [["Rb", "2e", 0.1691, 0.25, 0.32], ["Se", "2e", 0.4136, 0.25, 0.8508], ["O", "4f", 0.3432, 0.0372, 0.7118], ["F", "2e", 0.8356, 0.25, 0.9041]], "relaxed_in": "r²SCAN", "before_relaxation": {"source": "a calculated one, made by putting other elements into a structure from the Materials Project or the Crystallography Open Database and relaxing it with the learned potential PET-OMat", "space_group": "P2_1/m", "cell": {"a": 4.728, "b": 6.363, "c": 7.741, "beta": 107.76}, "sites": [["Rb", "2e", 0.1619, 0.25, 0.3212], ["Se", "2e", 0.4143, 0.25, 0.8365], ["O", "4f", 0.3483, 0.0389, 0.7026], ["F", "2e", 0.8438, 0.25, 0.907]]}}, "notes_on_the_results": {"notes": ["The relaxed crystal is itself among the listed phases, one from Alexandria.", "No moments survive from a start with parallel spins.", "The band gap is direct, at the zone-boundary point k = (0.5, 0, −0.5). The conduction bands are as low at the zone-boundary point k = (0.5, 0, 0), to within 0.01 eV. Here k is in the reciprocal axes of the conventional cell."]}, "run_times": {"relaxation_and_ground_state": ["The learned potential PET-MAD, first guess at the structure, which DFT may not use (10 atoms): 8 s on 4 vCPUs (AMD EPYC).", "r²SCAN single point, 2 runs (10 atoms): 15 s (48 k-points, spin-polarised) and 24 s (200 k-points) on 4 vCPUs (Intel Xeon).", "r²SCAN relaxation (10 atoms, 48 k-points, 7 steps): 36 s on 4 vCPUs (Intel Xeon).", "r²SCAN single point with band energies (10 atoms, 48 k-points, bands at 121 k-points): 6 s on 16 vCPUs (Intel Xeon).", "r²SCAN single point with band energies, 2 runs (10 atoms, 48 k-points): 13 s (bands at 25 k-points) and 15 s (bands at 47 k-points) on 4 vCPUs (Intel Xeon).", "Together these used 9.0 vCPU-minutes."]}}